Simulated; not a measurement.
{"formula": "In2Se3", "space_group": "P6_1", "property": "surface energy and band edges", "of": {"face": "(1 0 -1 1)", "terminations": ["0.5 Se (out of 2 Se), with Se at 0.35 Å beneath it as cut", "1.5 Se (out of 2 Se), with Se at 0.61 Å beneath it as cut"]}, "method": {"name": "r²SCAN+rVV10 on a slab", "program": "dft", "known_error": "We haven't tested such a face's values against measurement."}, "notes": ["The cut shares one plane's atoms unevenly between the two sides, and a face that ends in a whole plane can have very different values.", "The cut breaks 5.1 In–Se (2.58 to 2.65 Å) bonds per nm², for the two new faces together.", "The slab's two sides differ, so its energy and stress are their means, and any pair of numbers is in the order of the terminations.", "The slab is bare and stoichiometric. A learned potential (PET-OMat) chose its cut and starting positions, from which r²SCAN+rVV10 relaxed it, with its middle held. A reconstruction may have been missed.", "The remaining notes are on the crystal's structure and ground state.", "The gap in r²SCAN+rVV10 is typically 20 to 30% too narrow, by our tests."], "caution": "Some of these results are doubtful; see the notes after them.", "structure": {"cell": {"a": 7.192, "c": 19.346}, "sites": [["In", "6a", 0.0096, 0.3109, 0], ["In", "6a", 0.0167, 0.6717, 0.1389], ["Se", "6a", 0.0305, 0.6643, 0.3514], ["Se", "6a", 0.0418, 0.6946, 0.0029], ["Se", "6a", 0.0748, 0.346, 0.1462]], "relaxed_in": "r²SCAN+rVV10", "starting_structure": "a measured one from the Crystallography Open Database", "slab": {"atoms": 180, "thickness_A": 17.8, "surface_cell": {"a": 14.38, "b": 20.64, "gamma": 80.0}}}, "values": {"mean_surface_energy_J_per_m2": 0.49, "ionisation_energy_eV": null, "electron_affinity_eV": null, "mean_tensile_surface_stress_averaged_over_directions_N_per_m": 0.4, "outer_atoms_move_out_from_slab_middle_A": [{"Se": 0.27}, {"Se": {"least": -0.1, "greatest": 0.22}}]}, "ground_state": {"method": "r²SCAN+rVV10", "program": "dft", "energy_above_hull_meV_per_atom": 0, "magnetic_order": "none"}, "notes_on_the_results": {"notes": ["Once relaxed, the slab seems to have an electric field inside, which tilts its levels from one face to the other. So its levels are unreliable, and aren't given as values.", "Relaxing forms new Se–Se bonds of 2.37 Å.", "It moves Se atoms by up to 1.6 Å, so the values are of a face that has rearranged, and may no longer end as it was cut.", "Another cut of this face, which the learned potential puts about as low or lower, wasn't calculated to the end or failed a check."]}, "run_times": {"this_property": ["The learned potential PET-OMat, first guess at the structure, which DFT may not use (30 atoms): 12 s on 4 vCPUs (Intel Xeon).", "The learned potential PET-OMat, screening and relaxations of candidate slabs, 5 runs: from 2.0 min (at most 128 atoms, 1 face) to 5.6 min (at most 182 atoms, 1 face) on 16 vCPUs, summing to 19 min.", "r²SCAN+rVV10 single point, 24 runs: from 23 s (30 atoms, 28 k-points) to 6.8 min (180 atoms, 4 k-points, cell with vacuum) on 16 vCPUs (AMD EPYC), summing to 51 min.", "r²SCAN+rVV10 single point, 3 runs (30 atoms): from 31 s (18 k-points) to 48 s (24 k-points) on 4 vCPUs (AMD EPYC), summing to 2.0 min.", "r²SCAN+rVV10 single point (180 atoms, 12 k-points, cell with vacuum): 30 min on 32 vCPUs (Intel Xeon).", "r²SCAN+rVV10 relaxation in a fixed cell, 8 runs (cell with vacuum): from 63 s (60 atoms, 3 k-points, 7 steps) to 6.4 min (180 atoms, 2 k-points, 9 steps) on 16 vCPUs (AMD EPYC), summing to 24 min.", "r²SCAN+rVV10 single point with band energies, 4 runs: from 13 s (30 atoms, 32 k-points, bands at 1 k-point) to 9.5 min (150 atoms, 4 k-points, bands at 9 k-points, cell with vacuum) on 16 vCPUs (AMD EPYC), summing to 18 min.", "r²SCAN+rVV10 single point with band energies (180 atoms, 4 k-points, bands at 10 k-points, cell with vacuum): 8.8 min on 32 vCPUs (AMD EPYC).", "r²SCAN+rVV10 single point with band energies (30 atoms, 18 k-points, bands at 1 k-point): 32 s on 4 vCPUs (AMD EPYC).", "HSE06 single point (30 atoms, 18 k-points): 49 s on 32 vCPUs (AMD EPYC).", "HSE06 single point, 3 runs (cell with vacuum): from 14 min (60 atoms, 2 k-points) to 73 min (60 atoms, 3 k-points) on 32 vCPUs, summing to 1.8 h.", "HSE06 single point, out of memory (120 atoms, 2 k-points, cell with vacuum): 11 s on 16 vCPUs (AMD EPYC).", "Together these used 108 vCPU-hours.", "These runs were for 6 cuts of its faces together."]}}